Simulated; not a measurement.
{"formula": "KHgI", "space_group": "P4/nmm", "property": "band gap", "method": {"name": "HSE06, without phonons or spin–orbit coupling, but for the values that name the coupling", "program": "dft", "known_error": "In our tests on 150 semiconductors to which it gave 1 to 4 eV, HSE06 missed the measured gap by 0.3 eV on average, and was up to about 1 eV too narrow in ionic ones."}, "notes": ["The change that spin–orbit coupling makes to the gap is from HSE06 made self-consistent with it.", "In our tests on 16 gaps under 4 eV, HSE06 with the coupling was 0.2 eV narrower than measured on average, and it can be 1 eV narrower in an ionic crystal."], "caution": "The crystal's structure or ground state is in some doubt; see the notes after the results.", "values": {"band_gap_eV": 1.01, "gap_type": "indirect", "valence_top_at": "Z", "conduction_bottom_at": "M", "least_direct_gap_eV": 1.98, "least_direct_gap_at": "Z", "band_gap_with_spin_orbit_eV": 0.91, "least_direct_gap_with_spin_orbit_eV": 1.91}, "structure": {"origin_choice": 2, "cell": {"a": 4.843, "c": 9.531}, "sites": [["K", "2c", 0.25, 0.25, 0.3087], ["Hg", "2a", 0.75, 0.25, 0], ["I", "2c", 0.25, 0.25, 0.676]], "relaxed_in": "r²SCAN+rVV10", "starting_structure": "a calculated one from the Alexandria database"}, "ground_state": {"method": "r²SCAN+rVV10", "program": "dft", "energy_above_hull_meV_per_atom": 103, "band_gap_eV": 1.02, "band_gap_with_spin_orbit_eV": 0.92, "magnetic_order": "none"}, "notes_on_the_results": {"notes": ["The remaining notes are on the crystal's structure and ground state.", "The crystal's relaxation began in space group P2_1/m with 6 atoms in the primitive cell, and ended within 0.03 Å of the higher symmetry of space group P4/nmm.", "The crystal's strongest bonds, judged by their lengths, formed layers before its relaxation, and now form a three-dimensional network."]}, "run_times": {"this_property": ["HSE06 single point with band energies, 2 runs (6 atoms): 9 s (18 k-points, bands at 2 k-points) and 23 s (64 k-points, bands at 1 k-point) on 16 vCPUs (Intel Xeon).", "HSE06+SOC single point with band energies (6 atoms, 18 k-points, bands at 2 k-points): 81 s on 16 vCPUs (Intel Xeon).", "Together these used 30 vCPU-minutes."]}}